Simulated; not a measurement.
{"formula": "AlRhNpO6", "space_group": "P4_2nm", "property": "Bader charges", "method": {"name": "r²SCAN+U (U = 1 eV on Np), with Bader's analysis of the density", "program": "our DFT code", "known_error": "In our tests on over 100 crystals, our DFT code's and VASP's mean charges of an element differed by 0.01 e in the median, and by about 0.3 e at most, in perchlorates, where our DFT code's match a calculation with all the electrons."}, "notes": ["Sites are numbered by element in the order of the structure's list, and are given only where an element's atoms differ by 0.05 e or more.", "A Bader charge is not an oxidation state: in a salt it's usually smaller, and in an alloy it also counts how the atoms share the space.", "Our own script averages the atoms' charges, and gives any maximum of the density on a bond between two like atoms of a non-metal or metalloid to those atoms.", "The values leave out spin–orbit coupling.", "The remaining notes are on the crystal's structure and ground state.", "The ground state's moments on neptunium are the spins alone, without the orbital moments that spin–orbit coupling brings. The real moments on neptunium, and their order, may be quite different, or they may vanish.", "r²SCAN+U can choose the wrong magnetic order, or give one to a crystal that really has none."], "values": {"mean_charges_e": {"Al": 2.6, "Rh": 1.5, "Np": 2.85, "O": -1.16}, "charges_of_unlike_sites_e": {"O1": -1.19, "O2": -1.15, "O3": -1.13}, "mean_basin_volumes_Å3": {"Al": 3.3, "Rh": 11.6, "Np": 13.8, "O": 11.9}}, "structure": {"cell": {"a": 4.672, "c": 9.162}, "sites": [["Al", "2a", 0, 0, 0], ["Rh", "2a", 0, 0, 0.3336], ["Np", "2a", 0, 0, 0.6641], ["O", "4c", 0.1837, 0.1837, 0.158], ["O", "4c", 0.1932, 0.1932, 0.8424], ["O", "4c", 0.2084, 0.2084, 0.4967]], "relaxed_in": "r²SCAN+U (U = 1 eV on Np)", "starting_structure": "a calculated one from the Alexandria database"}, "ground_state": {"method": "r²SCAN+U", "program": "our DFT code", "energy_above_hull_meV_per_atom": 69, "magnetic_order": "antiferromagnetic"}, "run_times": {"this_property": ["Our DFT code, r²SCAN+U single point with Bader charges (36 atoms, 96 k-points, spin-polarised): 1.8 min on 16 vCPUs (Intel Xeon)."]}}